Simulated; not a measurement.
{"formula": "Sr1.75Ca0.25SiO4", "space_group": "P2_1/c", "property": "random alloy", "of": {"alloy": "(Sr1-xCax)2SiO4", "x": 0.125}, "method": {"name": "r²SCAN on a special quasirandom cell of 112 atoms, at 0 K and without the entropy of mixing; the gap is HSE06's without spin–orbit coupling, self-consistent on one k-point, plus what a dense mesh adds in the end members, and with degenerate band edges averaged", "program": "The DFT code, and icet 4.0 for the arrangement"}, "notes": ["In our tests two codes' mixing energies differed by up to 1.3 meV per atom, which here would be 0.04 eV in the interaction parameter.", "The cell holds only 4 Ca atoms, so it is a rough stand-in for a random alloy, above all for the bowing.", "Ca is spread evenly over 2 kinds of site, though real atoms may prefer one.", "The formation energy is relative to fcc Sr (ferromagnetic in r²SCAN, unlike the real metal; the moments lower that metal by about 8 meV per Sr atom), fcc Ca, diamond Si and O₂ molecules."], "structure": {"cell": {"a": 5.649, "b": 7.051, "c": 10.983, "beta": 118.08}, "sites": [[{"Sr": 0.875, "Ca": 0.125}, "4e", 0.0321, -0.001, 0.3021], [{"Sr": 0.875, "Ca": 0.125}, "4e", 0.3129, 0.1586, 0.0764], ["Si", "4e", 0.3407, 0.7206, 0.082], ["O", "4e", 0.1533, 0.68, 0.6413], ["O", "4e", 0.2468, 0.6789, 0.4308], ["O", "4e", 0.2919, 0.0053, 0.5673], ["O", "4e", 0.3439, 0.2323, 0.818]], "relaxed_in": "r²SCAN", "starting_structure": "one between the relaxed Sr2SiO4 and Ca2SiO4, both begun in the structure of Sr2SiO4, which is a calculated one from the Materials Project"}, "values": {"band_gap_eV": 6.33, "band_gap_with_spin_orbit_eV": 6.33, "gap_type": "direct", "valence_top_at": "Γ", "conduction_bottom_at": "Γ", "bowing_at_this_x_eV": 0.68, "end_members_gaps_in_this_structure_eV": {"Sr2SiO4": 6.34, "Ca2SiO4": 6.64}, "mixing_energy_meV_per_atom": 4.4, "interaction_parameter_eV_per_shared_site": 0.14, "formation_energy_eV_per_atom": -3.294, "density_g_per_cm3": 4.4, "volume_Å3_per_atom": 13.79, "volume_above_vegards_law_percent": 0.2}, "ground_state": {"method": "r²SCAN", "program": "dft", "energy_above_hull_meV_per_atom": 6}, "notes_on_the_results": {"notes": ["The structure is the supercell's average, in Sr2SiO4's symmetry, and the atoms lie up to 0.28 Å from its sites. A learned potential took the relaxation's first steps, and DFT finished it."], "on_the_method": {"known_error": "In our tests on 19 crystals other than halides to which it gave over 6 eV, HSE06 missed the measured gap, mostly an edge of absorption, by 0.65 eV on average, and was usually too narrow."}}, "run_times": {"this_property": ["r²SCAN single point, 2 runs (28 atoms): 7 s (96 k-points) and 29 s (24 k-points, spin-polarised) on 16 vCPUs.", "r²SCAN relaxation (28 atoms, 24 k-points, 5 steps): 5 s on 16 vCPUs (AMD EPYC).", "r²SCAN single point with band energies, 2 runs (28 atoms, 24 k-points): 5 s (bands at 20 k-points) and 10 s (bands at 71 k-points) on 16 vCPUs (AMD EPYC).", "The learned potential PET-MAD, first guess at the structure, which DFT may not use (28 atoms): 14 s on 4 vCPUs (AMD EPYC).", "r²SCAN single point, 3 runs (28 atoms): from 9 s (30 k-points, spin-polarised) to 11 s (120 k-points) on 16 vCPUs (AMD EPYC), summing to 29 s.", "r²SCAN single point, 2 runs (28 atoms, 32 k-points): 9 to 10 s each on 4 vCPUs (AMD EPYC).", "r²SCAN relaxation, 3 runs: from 9 s (28 atoms, 30 k-points, 4 steps) to 70 s (112 atoms, 2×2×2 k-mesh, 5 steps) on 16 vCPUs (AMD EPYC), summing to 89 s.", "r²SCAN single point with band energies, 2 runs: 17 s (28 atoms, 30 k-points, bands at 74 k-points) and 18 s (112 atoms, 1 k-point, bands at 2 k-points) on 16 vCPUs (AMD EPYC).", "r²SCAN single point with band energies, 3 runs (28 atoms): from 5 s (4 k-points, bands at 2 k-points) to 8 s (30 k-points, bands at 5 k-points) on 4 vCPUs (AMD EPYC), summing to 18 s.", "The learned potential PET-MAD, relaxations of the shaken end members, with the choice of their supercell (112 atoms): 72 s on 4 vCPUs (AMD EPYC).", "HSE06 single point with band energies, 4 runs (28 atoms, bands at 2 k-points): from 20 s (18 k-points) to 35 s (4 k-points) on 16 vCPUs (AMD EPYC), summing to 1.7 min.", "icet and the learned potential PET-MAD, search for a special quasirandom structure, and its relaxation to start DFT from (112 atoms): 1.7 min on 4 vCPUs (AMD EPYC).", "r²SCAN+SOC single point with band energies, 2 runs (28 atoms, 4 k-points, bands at 2 k-points): 9 to 10 s each on 16 vCPUs (AMD EPYC).", "HSE06 single point with unfolded bands (112 atoms, 1 k-point, bands at 2 k-points): 12 min on 16 vCPUs (AMD EPYC).", "Together these used 5.0 vCPU-hours.", "Its runs, timed or not, include those on its pure end members."]}}